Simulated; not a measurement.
{"formula": "Ba2InN", "space_group": "Cmcm", "property": "relaxed structure and formation energy", "method": {"name": "r²SCAN+rVV10", "program": "dft"}, "notes": ["A learned potential took the relaxation's first steps, and DFT finished it. No distortion of lower symmetry was looked for, except any that an order of spins or orbitals brings, so the crystal may be unstable against one.", "The hull is built from a list of measured and predicted phases of these elements, in the same method. Most of those were relaxed by a learned potential and then loosely by DFT, which in a few left the potential's cell as it was.", "The states at the Fermi level are averaged over about 0.1 eV.", "A label such as Ba1 counts that element's sites, in the structure's order.", "The formation energy is relative to bcc Ba, fcc In and N₂ molecules.", "Our list of phases has no other structure of this formula, so none was compared."], "values": {"formation_energy_eV_per_atom": -0.593, "energy_above_hull_meV_per_atom": 82, "cohesive_energy_eV_per_atom": 3.57, "band_gap_eV": 0.0, "states_at_fermi_level_per_eV_per_atom": 0.42, "unenhanced_sommerfeld_coefficient_mJ_per_K2_per_mol_of_atoms": 1.0, "density_g_per_cm3": 5.68, "volume_Å3_per_atom": 29.5, "magnetic_order": "none", "dimensions_of_bonding": 3, "is_polar": false, "nearest_neighbours_Å": {"Ba–N": 2.65, "In–In": 3.23}, "neighbours": {"Ba1": "2 N at 2.65 Å (91° apart), 3 Ba (1 at 3.76 and 2 at 3.78 Å) and 6 In (2 at 3.79 and 4 at 3.83 Å)", "Ba2": "4 N (2 at 2.68 and 2 at 2.86 Å), 7 Ba (4 at 3.74, 1 at 3.76 and 2 at 3.78 Å) and 1 In at 3.96 Å", "In": "2 In at 3.23 Å (123° apart) and 7 Ba (2 at 3.79, 4 at 3.83 and 1 at 3.96 Å) [2 more In at 3.78 Å]", "N": "6 Ba (2 at 2.65, 2 at 2.68 and 2 at 2.86 Å) [NBa₆ octahedron, angles 85 to 95°]"}, "lowest_mixture_of_other_formulas": [{"formula": "Ba12N7", "space_group": "P2/m", "share_of_atoms": 0.559, "formation_energy_eV_per_atom": -0.672, "structure_is_from": "our own calculations"}, {"formula": "BaIn2", "space_group": "Imma", "share_of_atoms": 0.375, "formation_energy_eV_per_atom": -0.664, "structure_is_from": "the Materials Project"}, {"formula": "BaN2", "space_group": "C2/c", "share_of_atoms": 0.066, "formation_energy_eV_per_atom": -0.758, "structure_is_from": "the Materials Project"}], "energy_above_that_mixture_meV_per_atom": 82}, "structure": {"cell": {"a": 3.784, "b": 22.007, "c": 5.667}, "sites": [["Ba", "4c", 0, 0.1141, 0.25], ["Ba", "4c", 0, 0.285, 0.25], ["In", "4c", 0, 0.465, 0.25], ["N", "4c", 0, 0.6987, 0.25]], "relaxed_in": "r²SCAN+rVV10", "before_relaxation": {"source": "a calculated one from the Alexandria database", "space_group": "Cmcm", "cell": {"a": 3.87, "b": 22.323, "c": 5.795}, "sites": [["Ba", "4c", 0, 0.1141, 0.25], ["Ba", "4c", 0, 0.2845, 0.25], ["In", "4c", 0, 0.464, 0.25], ["N", "4c", 0, 0.6989, 0.25]]}}, "notes_on_the_results": {"notes": ["Through its 2 N, Ba1 shares an edge with 1 Ba, and corners with 8 Ba (Ba–N–Ba 91 to 179°). Through its 4 N, Ba2 shares edges with 5 Ba, and corners with 10 Ba (Ba–N–Ba 90 to 179°). That count leaves out In.", "The relaxed crystal is itself among the listed phases, one built by analogy with a form of Ca₂InN.", "No lower state came from starting with parallel or opposed spins."], "on_the_method": {"known_error": "On compounds with a large volume per atom in our tests, it missed measured formation enthalpies by 0.06 eV per atom and volumes by 1.7% on average. Its competing phases and elements may have used any of our builds. Put on one zero, their energies agreed within 0.13 meV per atom in nine of ten, but about one magnetic run in fifty ended in another state."}}, "run_times": {"relaxation_and_ground_state": ["The learned potential PET-MAD, first guess at the structure, which DFT may not use (8 atoms): 10 s on 4 vCPUs (AMD EPYC).", "r²SCAN+rVV10 single point, 7 runs (8 atoms): from 9 s (160 k-points, light settings) to 28 s (162 k-points, spin-polarised, light settings) on 4 vCPUs, summing to 1.9 min.", "r²SCAN+rVV10 single point, 5 runs: from 7 s (8 atoms, 450 k-points) to 14 s (16 atoms, 80 k-points, spin-polarised, light settings) on 16 vCPUs (AMD EPYC), summing to 56 s.", "r²SCAN+rVV10 relaxation (8 atoms, 160 k-points, 5 steps): 10 s on 16 vCPUs (AMD EPYC).", "r²SCAN+rVV10 single point with band energies (8 atoms, 288 k-points, bands at 186 k-points): 11 s on 16 vCPUs (AMD EPYC).", "Together these used 29 vCPU-minutes."]}}